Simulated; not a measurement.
{"formula": "NaPt3O4", "space_group": "Pm-3n", "property": "electric field gradients and quadrupole couplings", "method": {"name": "r²SCAN", "program": "dft", "known_error": "In our tests on 74 crystals, 83 quadrupole couplings of various elements lay typically 10% from the measured ones, and within 25% four times in five, though small ones can be far off."}, "notes": ["The gradients are for atoms at rest. Vzz is the tensor's principal value of largest size. A coupling is the size of eQVzz/h, for the isotope's tabulated quadrupole moment Q (Stone, IAEA, INDC(NDS)-0833, 2021).", "Spin–orbit coupling is left out, which can move the gradients at and beside Pt. In our tests it moved some heavy elements' by next to nothing, and Bi's in Bi₂Se₃ by over half."], "structure": {"cell": {"a": 5.701}, "sites": [["Na", "2a", 0, 0, 0], ["Pt", "6c", 0.25, 0, 0.5], ["O", "8e", 0.25, 0.25, 0.25]], "relaxed_in": "r²SCAN", "starting_structure": "a measured one from the Crystallography Open Database"}, "values": {"sites": {"Na": {"Vzz_1e21_V_per_m2": 0.0}, "Pt": {"Vzz_1e21_V_per_m2": null}, "O": {"Vzz_1e21_V_per_m2": -16.5, "asymmetry": 0.0, "Vzz_axis": "along ⟨111⟩", "isotope": "17O", "quadrupole_coupling_size_MHz": 10.2, "highest_NQR_line_MHz": 3.06}}}, "ground_state": {"method": "r²SCAN", "program": "dft", "energy_above_hull_meV_per_atom": 0, "magnetic_order": "none"}, "notes_on_the_results": {"notes": ["In 10²¹ V/m², Vzz comes out as +7.72 (asymmetry 0.00) at Pt. That isn't given as a value, since it's what is left of large parts that cancel, on which our codes have disagreed.", "Among the atoms of O, Vzz lies along 4 different directions.", "By Löwdin's projections, O's p orbital along the axis of Vzz holds 1.92 electrons, and the two across it 1.54 each on average. These counts move charge from anions to cations, so they compare only between sites with like neighbours, and to about 0.03 electron. In our tests such counts followed large changes of a gradient, but not always those of about 10%."]}, "run_times": {"this_property": ["r²SCAN single point with electric field gradients (16 atoms, 11×11×11 k-mesh): 5 s on 16 vCPUs (AMD EPYC).", "r²SCAN single point with electric field gradients (16 atoms, 500 k-points): 12 s on 4 vCPUs (AMD EPYC).", "r²SCAN single point (16 atoms, 500 k-points): 14 s on 4 vCPUs (AMD EPYC).", "Together these used 3.1 vCPU-minutes."]}}